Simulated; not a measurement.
{"formula": "Sr6PN2F3", "space_group": "C2/m", "property": "refractive index and optical absorption", "method": {"name": "r²SCAN by independent particles, moved to HSE06's gap, without excitons, local fields, phonons or spin–orbit coupling", "program": "dft", "known_error": "In our tests on 54 crystals with direct gaps over 1.2 eV, it missed the refractive index measured below the gap by 3% on average, while Abbe numbers were about a quarter too high, and absorption near the edge was often only half the measured."}, "notes": ["The onsets share the error of HSE06's gap. In our tests on 150 semiconductors to which it gave 1 to 4 eV, HSE06 missed the measured gap by 0.3 eV on average, and was up to about 1 eV too narrow in ionic ones.", "The remaining notes are on the crystal's structure and ground state.", "The gap in r²SCAN is typically 20 to 30% too narrow, by our tests."], "caution": "Some of these results are doubtful; see the notes after them.", "structure": {"cell": {"a": 6.83, "b": 12.098, "c": 6.581, "beta": 106.78}, "sites": [["Sr", "4i", 0.3114, 0, 0.7759], ["Sr", "8j", 0.2442, 0.1848, 0.2261], ["P", "2a", 0, 0, 0], ["N", "4g", 0, 0.3345, 0], ["F", "2d", 0, 0.5, 0.5], ["F", "4h", 0, 0.1994, 0.5]], "relaxed_in": "r²SCAN", "starting_structure": "a calculated one from the Alexandria database"}, "values": {"refractive_index_at_long_wavelengths": 2.14, "electronic_permittivity": 4.6, "refractive_index_at_589_nm": 2.4, "refractive_index_at_589_nm_by_polarisation": {"along c": 2.34, "along b": 2.41, "perpendicular to the bc plane": 2.45}, "birefringence_at_long_wavelengths": 0.053, "birefringence_at_589_nm": 0.117, "abbe_number": null, "onset_of_direct_absorption_at_1_per_μm_eV": 2.21, "onset_above_band_gap_eV": 0.25, "onset_of_direct_absorption_at_10_per_μm_eV": 2.88, "direct_absorption_at_589_nm_per_μm": 0.22, "efficiency_of_an_ideal_solar_cell_0.5_μm_thick_by_direct_absorption_percent": 16.4}, "ground_state": {"method": "r²SCAN", "program": "dft", "energy_above_hull_meV_per_atom": 91, "magnetic_order": "none"}, "notes_on_the_results": {"notes": ["Every transition is moved up by 0.50 eV, which makes the least direct gap 2.10 eV, as in HSE06. The band gap in HSE06 is 1.96 eV, and without phonons nothing is absorbed between the two.", "The transition across r²SCAN's least direct gap, at Γ, is weak: its Kane energy 2|p|²/m is 0.75 eV, as a mean over polarisations. The first transition at that point whose mean Kane energy is 1 eV or more lies 1.21 eV higher.", "Some polarisation reaches 1 per μm at 2.12 eV, and at 2.63 eV all of them do, a spread of 0.52 eV. The first polarisation lies along a and the last nearly perpendicular to the ab plane, 88° apart.", "Up to 9 eV, the mean ε₂, smoothed by 0.1 eV, has peaks of 4.4 at 3.7 eV, 5.5 at 4.5 eV and 3.8 at 8.2 eV.", "Light of 589 nm lies above the direct gap, so the index there is the real part of a complex one, which we haven't tested and which can change fast with the wavelength. The mean index rises by 0.1820 from 656 to 486 nm, for an Abbe number of 7.7, which doesn't count, since the crystal absorbs at or near those wavelengths.", "Sunlight (AM1.5G) offers 15.5 mA/cm² above the band gap of 1.96 eV, of which a film 500 nm thick on a mirror, with no reflection at its front, absorbs 10.8 by direct transitions. With only the radiative loss of a perfect absorber with that gap, a film's efficiency would be 16.4%."]}, "run_times": {"this_property": ["HSE06 single point (12 atoms, 4×4×4 k-mesh): 17 s on 16 vCPUs (AMD EPYC).", "r²SCAN single point with independent-particle optics (12 atoms, 80 k-points, 128 bands, k·p interpolation between the k-points): 51 s on 4 vCPUs (AMD EPYC).", "r²SCAN single point with independent-particle optics (12 atoms, 80 k-points, 1 k-point for the optics, 51 empty bands): 20 s on 4 vCPUs (AMD EPYC).", "Together these used 9.3 vCPU-minutes."]}}